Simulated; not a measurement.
{"formula": "C4H14F4N2Si", "space_group": "P2_1/c", "property": "Bader charges", "method": {"name": "r²SCAN+rVV10, with Bader's analysis of the density", "program": "our DFT code", "known_error": "In our tests on over 100 crystals, our DFT code's and VASP's mean charges of an element differed by 0.01 e in the median, and by about 0.3 e at most, in perchlorates, where our DFT code's match a calculation with all the electrons."}, "notes": ["Sites are numbered by element in the order of the structure's list, and are given only where an element's atoms differ by 0.05 e or more.", "A Bader charge is not an oxidation state: in a salt it's usually smaller, and in an alloy it also counts how the atoms share the space.", "Our own script averages the atoms' charges, and gives any maximum of the density on a bond between two like atoms of a non-metal or metalloid to those atoms.", "The remaining notes are on the crystal's structure and ground state.", "In a crystal of molecules, the gap in r²SCAN+rVV10 was typically 35 to 45% narrower than by G₀W₀ in our tests."], "structure": {"cell": {"a": 8.41, "b": 6.684, "c": 7.09, "beta": 100.56}, "sites": [["N", "4e", 0.1313, 0.0386, 0.8097], ["H", "4e", 0.0672, 0.514, 0.1832], ["H", "4e", 0.1418, 0.1889, 0.7873], ["H", "4e", 0.279, 0.7142, 0.3288], ["H", "4e", 0.3111, 0.5256, 0.0341], ["H", "4e", 0.3608, -0.0113, 0.9746], ["H", "4e", 0.3926, 0.1805, 0.6755], ["H", "4e", 0.5009, 0.5467, 0.1893], ["Si", "2a", 0, 0, 0], ["C", "4e", 0.2949, 0.5525, 0.3329], ["C", "4e", 0.38, 0.0178, 0.6739], ["F", "4e", 0.0474, 0.745, 0.5121], ["F", "4e", 0.1595, 0.0491, 0.1762]], "relaxed_in": "r²SCAN+rVV10", "starting_structure": "a measured one from the Crystallography Open Database"}, "values": {"mean_charges_e": {"N": -1.31, "H": 0.15, "Si": 3.35, "C": 0.15, "F": -0.87}, "charges_of_unlike_sites_e": {"H1": 0.46, "H2": 0.46, "H3": 0.06, "H4": 0.04, "H5": 0.03, "H6": 0.01, "H7": 0.02, "C1": 0.32, "C2": -0.02}, "mean_basin_volumes_Å3": {"N": 11.0, "H": 5.5, "Si": 2.5, "C": 9.2, "F": 14.5}}, "ground_state": {"method": "r²SCAN+rVV10", "program": "our DFT code", "energy_above_hull_meV_per_atom": 49, "magnetic_order": "none"}, "notes_on_the_results": {"notes": ["The remaining notes are on the crystal's structure and ground state.", "Its volume ends 7% smaller than in the measured structure from which it began. The calculation leaves out thermal and zero-point expansion."]}, "run_times": {"this_property": ["Our DFT code, r²SCAN+rVV10 single point with Bader charges (50 atoms, 120 k-points): 25 s on 16 vCPUs (AMD EPYC)."]}}